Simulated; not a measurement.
{"formula": "Pd2Cu3Zn3", "space_group": "Pmmm", "property": "optical response and colour of a metal", "method": {"name": "r²SCAN", "program": "dft", "known_error": "In our tests on 21 metals, its reflectance near 633 nm missed the measured one by 4 percentage points in the median, but by 19 to 28 in copper, TiN and AuAl₂, and in an earlier test by 38 in VN."}, "notes": ["The spectrum is that of independent particles, without local fields or spin–orbit coupling. The free electrons' damping isn't calculated, but taken as 0.1 eV. The transitions between bands are smeared by 0.1 eV, and their lifetimes, which would smooth peaks and dips, are left out.", "A reflectance is a flat surface's at normal incidence, and the colour is that of its mirror reflection in daylight. They and ε are means over polarisations. The film is free-standing and has that mean ε, and the sunlight is AM1.5G. The sphere is far smaller than the wavelength, and a value for a range is a mean over photon energy.", "r²SCAN puts the filled d bands of Cu too high, so any transitions from them begin too low, in a true metal by some tenths of an eV.", "The lowest plasmon is taken as the first energy at which ε₁ rises through zero with an ε₂ under 2, or under 5 if that zero is sharp."], "values": {"unscreened_plasma_energy_of_free_electrons_eV": 6.75, "least_unscreened_plasma_energy_over_polarisations_eV": 5.64, "polarisation_of_plasmon_and_onset": "along c", "lowest_plasmon_eV": null, "interband_onset_eV": null, "reflectance_percent": {"450 nm": 52, "550 nm": 63, "633 nm": 69, "650 nm": 70}, "permittivity_at_633_nm": {"ε1": -11, "ε2": 12}, "interband_ε2": {"0.5 eV": 88, "0.75 eV": 50, "1 eV": 25, "1.25 eV": 16, "1.5 eV": 11, "2 eV": 11, "3 eV": 7.7, "5 eV": 6.5}, "plasmonic_quality_−ε1/ε2_at_633_nm": 0.94, "colour_CIELAB": {"L*": 84, "a*": 2, "b*": 10, "C*": 10}, "sunlight_absorbed_by_an_opaque_piece_percent": 27, "daylight_through_a_10_nm_film_percent": 36, "width_of_hyperbolic_range_eV": 0.0, "absorption_of_a_small_sphere_in_water_um2_per_um3": {"400 to 700 nm": 26, "700 to 1350 nm": 3.4}, "mean_interband_ε2_from_800_to_2500_nm": 34}, "structure": {"cell": {"a": 3.76, "b": 3.794, "c": 7.297}, "sites": [["Pd", "2q", 0, 0, 0.2514], ["Cu", "1e", 0, 0.5, 0], ["Cu", "2t", 0.5, 0.5, 0.2455], ["Zn", "1b", 0.5, 0, 0], ["Zn", "1d", 0.5, 0, 0.5], ["Zn", "1g", 0, 0.5, 0.5]], "relaxed_in": "r²SCAN", "starting_structure": "a calculated one from the Alexandria database"}, "ground_state": {"method": "r²SCAN", "program": "dft", "energy_above_hull_meV_per_atom": 32, "magnetic_order": "none"}, "notes_on_the_results": {"notes": ["The free electrons' plasma energy is 6.75 eV (6.9 along a, 5.6 along b and 7.6 along c). The plasmon is given for light polarised along c, where the crystal conducts best. That polarisation's ε₁ first rises through zero at 9.82 eV, but with an ε₂ of 2.2 that is too damped to count as a plasmon. With such a loss a zero counts only if its width is under a fifth of its energy, and this one's width is 9.09 eV. That polarisation has no plasmon up to 24 eV.", "For light polarised along c, the ε₂ of the transitions between bands is already over 1 at 0.3 eV, the lowest energy that is looked at, so no onset is given.", "At 633 nm, by axis, ε is −11 + 13i along a, −9.8 + 14i along b and −12 + 8.4i along c. Depending on the polarisation, it reflects 68% along a, 65% along b and 75% along c, a contrast of 10 points.", "The absorption of a small sphere of it in water has no strong, clear peak between 0.5 and 5 eV, but rises to 75 μm² per μm³ by 5 eV. The sphere's plasmon needs ε₁ near −3.5 and a small ε₂."]}, "run_times": {"this_property": ["r²SCAN single point with independent-particle optics (8 atoms, 576 k-points, 288-point k-mesh for the optics, 111 bands, k·p interpolation between the k-points): 63 s on 4 vCPUs (AMD EPYC)."]}}